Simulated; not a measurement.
{"subject": "Diffusion of one Co adatom on Pt(111) under 1.5% of biaxial tension", "series": ["Adatoms on Pt(111) under 1.5% of biaxial tension, in which the adatom changes", "Co adatoms on Pt(111), under strain, in which the biaxial strain changes"], "substrate": "The cell has Pt₆₄ and one adatom, in 11.25 × 11.25 Å at 60°, and is 22.3 Å high. It was cut from the fcc crystal (a = 3.918 Å in PBEsol), with close-packed rows along x, and its lowest 32 atoms are held. The clean slab was relaxed in each semilocal method, also from one random shake, which found nothing lower by over 0.02 eV. No other reconstruction was tried, whatever the real face does.", "method": {"PBEsol": "Plane-wave PAW in the DFT code, with a cutoff of 420 eV (the middle of a smooth one), 3 × 3 k-points centred on Γ, Gaussian smearing of 0.15 eV extrapolated to zero, and a dipole correction. Spin is collinear, with a free moment. Each site and saddle is converged to 0.03 eV/Å on DFT's own forces, and each saddle's DFT curvature along its path is negative or nearly zero, unless a doubt says otherwise. Forces had an SCF tolerance of 1e-6 eV an atom, which is looser than the default. Each energy had the default, and the program's search for lower electronic states. In a magnetic slab that search keeps the order of the slab's moments.", "r²SCAN+rVV10": "Converged in the same way at its own lattice constant (+0.2%), with a cutoff of 570 eV. Its points began at PBEsol's, and it had no search of its own for other sites or paths.", "RPBE": "Converged in the same way at its own lattice constant (+1.9%), with a cutoff of 420 eV. Its points began at PBEsol's, and it had no search of its own for other sites or paths.", "search": "The learned potential PET-OMat-S v1.0.0 and then PET-OMAD-S v1.0.0, corrected to this case's 13 PBEsol points, proposed the structures. From 6 unlike places it found 2 sites and traced 2 paths between sites, and 4 exchanges with one surface atom, of which DFT followed the lowest if it came within about 0.6 eV of the hops. Every energy here is DFT's, but which sites a saddle joins, and the stability of each point in other directions, rest on that corrected potential. An exchange that DFT didn't follow can still end far below the adatom's lowest site.", "left_out": "The energies have no zero-point or thermal part, and no spin–orbit coupling. The cell is neutral, and the surface has no defects but those named."}, "known_errors": ["No measurement on a strained, capped, alloyed or partly covered metal was compared. Against 87 measured barriers on flat faces, mostly of metals, r²SCAN+rVV10's median error is 26% (0.08 eV), more often too high than too low, which misses our mark of 20%. Between cases that share an adatom or a substrate and differ by over 0.1 eV, it has the right order in 169 of 186 pairs, with a mean error of 47% of the mean difference. The measurements have errors too, and those of different laboratories sometimes differ severalfold. On the 67 that all three have, the median errors are 25% in r²SCAN+rVV10, 26% in PBEsol and 19% in RPBE.", "Against 26 measured adsorption energies of metal atoms, nearly all on metals, r²SCAN+rVV10's median error is 26% (0.53 eV; always guessing the measured median gives 15%), and it binds too strongly in 21. That misses our mark of 10%.", "A harder search from other starts, begun on another potential, was made for 24 random cases of this sort. It changed none of 31 barriers by over 0.03 eV, and 2 more had a value in only one of the searches. Rearranged structures are only met by chance, and it met one over 0.1 eV below the usual search's lowest in 1 of those cases. In one its lowest site was 1.6 eV (20%) higher.", "In 15 random cases on flat metals, two more layers with a finer k-mesh and more vacuum changed barriers by a mean of 0.01 eV (2% of their mean size) and at most 0.03 eV, and adsorption energies by a mean of 0.04 eV (1% or less of their mean size) and at most 0.14 eV. In 1 case the larger cell gave no barrier. In one more the two cells' lowest sites were unlike structures, 2.8 eV apart.", "In 11 random cases on flat metals, a wider cell changed barriers by a mean of 0.01 eV (3% of their mean size) and at most 0.07 eV, and adsorption energies by a mean of 0.04 eV (1% of their mean size) and at most 0.11 eV. In one more the two cells' lowest sites were unlike structures, 1.1 eV apart."], "meanings": "An adsorption energy is from the clean slab and the free atom, and is negative where the atom binds. A barrier for hopping is the highest saddle on the lowest route that was found from the adatom's lowest site to a copy of it, less that site's energy. A structure counts as rearranged, and not as a site, if an atom of the slab has left its place, or if the adatom lies over 2 Å below where it would touch the slab from above (by covalent radii).", "doubts": ["Some of these results are doubtful; see the notes after them."], "energies_eV": {"barrier for hopping, in the easiest direction": {"PBEsol": 0.273, "r²SCAN+rVV10": 0.209, "RPBE": 0.221}, "adsorption energy": {"PBEsol": -4.631, "r²SCAN+rVV10": -4.222, "RPBE": -3.528}}, "agreement_between_methods": ["The barrier for hopping spans 0.064 eV among these 3 methods, or 27% of their mean size.", "The adsorption energy spans 1.103 eV among these 3 methods, or 27% of their mean size.", "They agree on the sign of each energy that more than one of them gives."], "rates_per_second": {"about": "At 25, 100, 250 and 400 °C, for crossing one copy of that saddle from the site that its barrier counts from, by transition-state theory with no tunnelling or recrossing. Every method takes PBEsol's prefactors, which treat the adatom alone, on a held slab, as a quantum harmonic oscillator. The prefactors haven't been checked against measurements, and an error of 0.1 eV in a barrier changes a rate 49-fold at 25 °C and 5.6-fold at 400 °C.", "hopping, in the easiest direction": {"prefactor": "4.1e12, 4.1e12, 4.1e12, 4.1e12 (from vibrations of 5.1, 5.1 and 6.5 THz at the site, and 6.0 and 6.7 THz across the saddle)", "PBEsol": "1.0e8, 8.5e8, 9.6e9, 3.7e10", "r²SCAN+rVV10": "1.2e9, 6.2e9, 4.0e10, 1.1e11", "RPBE": "7.6e8, 4.3e9, 3.0e10, 9.1e10", "fastest_over_slowest": "12, 7.3, 4.1, 3"}}, "routes_in_PBEsol": {"barrier for hopping, in the easiest direction": "Routes of this height span the whole plane. On the corrected potential one of them has 2 moves, of 1.6 and 1.6 Å, and advances by (-1.4, 2.4) Å."}, "sites_and_saddles_in_PBEsol": {"lowest site": {"place": "an fcc hollow (above no atom of the second layer)", "nearest_neighbours_A": "3 Pt at 2.34", "height_over_the_clean_slab's_outermost_atom_A": 1.55, "most_displaced_atom_of_the_slab": "Pt, by 0.19 Å", "adatom's_Bader_charge_e": 0.49, "adatom's_Hirshfeld_moment_muB": 2.16, "cell's_moment_muB": 3.52, "change_in_the_work_function_eV": -0.51, "atoms_around_the_adatom_A": "Co 0.00 0.00 0.00; Pt -1.56 -0.90 -1.49; Pt 1.56 -0.90 -1.49; Pt 0.00 1.80 -1.49; Pt 0.00 -3.26 -1.54; Pt 2.82 1.63 -1.54; Pt -2.82 1.63 -1.54; Pt 0.00 -1.60 -3.73; Pt -1.39 0.80 -3.73; Pt 1.39 0.80 -3.73"}, "saddle of the hop": {"energy_over_the_lowest_site_eV": 0.273, "place": "a bridge", "nearest_neighbours_A": "2 Pt at 2.31", "height_over_the_clean_slab's_outermost_atom_A": 1.63, "most_displaced_atom_of_the_slab": "Pt, by 0.23 Å", "adatom's_Bader_charge_e": 0.51, "adatom's_Hirshfeld_moment_muB": 2.25, "cell's_moment_muB": 3.37, "change_in_the_work_function_eV": -0.56, "adatom's_rough_share_of_the_motion_along_the_path": 0.91, "atoms_around_the_adatom_A": "Co 0.00 0.00 0.00; Pt 1.63 -0.02 -1.63; Pt -1.63 -0.02 -1.63; Pt 0.00 2.33 -1.55; Pt 0.00 -2.39 -1.55; Pt 0.00 -0.82 -3.80; Pt 2.85 2.44 -1.62; Pt -2.85 2.44 -1.62; Pt 2.84 -2.49 -1.63; Pt -2.85 -2.49 -1.63"}, "other site 1": {"energy_over_the_lowest_site_eV": 0.036, "place": "an hcp hollow (above an atom of the second layer)", "nearest_neighbours_A": "3 Pt at 2.35", "height_over_the_clean_slab's_outermost_atom_A": 1.56, "most_displaced_atom_of_the_slab": "Pt, by 0.18 Å", "adatom's_Bader_charge_e": 0.51, "adatom's_Hirshfeld_moment_muB": 2.26, "cell's_moment_muB": 3.95, "change_in_the_work_function_eV": -0.52, "atoms_around_the_adatom_A": "Co 0.00 0.00 0.00; Pt -1.56 0.90 -1.51; Pt 0.00 -1.80 -1.51; Pt 1.56 0.90 -1.51; Pt -2.82 -1.63 -1.55; Pt 0.00 3.26 -1.55; Pt 2.82 -1.63 -1.55; Pt 0.00 0.00 -3.68"}}, "clean_surface": {"work_function_eV": {"PBEsol": 5.78, "r²SCAN+rVV10": 5.76, "RPBE": 5.51}, "top_layer's_d_band_centre_from_the_Fermi_level_eV": {"PBEsol": {"Pt": -2.26}}, "largest_Hirshfeld_moment_of_an_atom_muB": {"PBEsol": 0.0, "r²SCAN+rVV10": 0.37, "RPBE": 0.0}}, "free_atom": {"moment_muB": {"PBEsol": 3.0, "r²SCAN+rVV10": 3.0, "RPBE": 3.0}}, "notes_on_the_results": {"doubts": ["For the clean slab, the program warned in RPBE that it couldn't rule out a lower magnetic state.", "The clean slab is magnetic in r²SCAN+rVV10 (up to 0.37 μB on an atom), but not in PBEsol and RPBE. That magnetism may be an error of the functional, which its values then carry."]}, "run_times": ["r²SCAN+rVV10 relaxation of a bulk metal in the DFT code (1 atoms): 10 s on 8 vCPUs (AMD EPYC).", "r²SCAN+rVV10 relaxation of a clean slab (64 atoms): 1,357 s on 16 vCPUs (AMD EPYC).", "PBEsol relaxation of a bulk metal in the DFT code (1 atoms): 7 s on 8 vCPUs (AMD EPYC).", "PBEsol relaxation of a clean slab, 2 runs (64 atoms): 146 to 614 s each on 16 vCPUs (Intel Xeon).", "search for sites and paths on the learned potential PET-OMat-S v1.0.0 (65 atoms): 158 s on 8 vCPUs (AMD EPYC).", "PBEsol single points that steer the search in the DFT code, 4 runs (65 atoms): 85 to 217 s each on 16 vCPUs (AMD EPYC 9755, Intel Xeon, Intel Xeon 6975P-C).", "search for sites and paths on the learned potential PET-OMAD-S v1.0.0, corrected to the DFT points so far, 3 runs (65 atoms): 92 to 178 s each on 8 vCPUs (AMD EPYC, Intel Xeon).", "PBEsol points that settle a minimum, and its search for lower states, in the DFT code, 2 runs (65 atoms): 268 to 360 s each on 16 vCPUs (Intel Xeon).", "PBEsol points that settle a saddle, and its search for lower states, in the DFT code (65 atoms): 529 s on 16 vCPUs (Intel Xeon).", "PBEsol single point of a clean slab, with the search for lower states, in the DFT code (64 atoms): 325 s on 16 vCPUs (Intel Xeon).", "PBEsol states of a free atom in the DFT code (1 atoms): 26 s on 8 vCPUs (AMD EPYC).", "PBEsol single points for the adatom's vibrations in the DFT code, 2 runs (65 atoms): 608 to 1,098 s each on 16 vCPUs (AMD EPYC, Intel Xeon).", "r²SCAN+rVV10 single point of a clean slab, with the search for lower states, in the DFT code (64 atoms): 622 s on 16 vCPUs (Intel Xeon).", "r²SCAN+rVV10 states of a free atom in the DFT code (1 atoms): 275 s on 8 vCPUs (AMD EPYC).", "r²SCAN+rVV10 points that settle a minimum, and its search for lower states, in the DFT code, 2 runs (65 atoms): 2,848 to 7,049 s each on 16 vCPUs (Intel Xeon).", "r²SCAN+rVV10 points that settle a saddle, and its search for lower states, in the DFT code (65 atoms): 5,587 s on 16 vCPUs (Intel Xeon).", "RPBE relaxation of a bulk metal in the DFT code (1 atoms): 8 s on 8 vCPUs (AMD EPYC).", "RPBE relaxation of a clean slab, 2 runs (64 atoms): 55 to 2,091 s each on 16 vCPUs (AMD EPYC, Intel Xeon).", "RPBE single point of a clean slab, with the search for lower states, in the DFT code (64 atoms): 738 s on 16 vCPUs (AMD EPYC).", "RPBE states of a free atom in the DFT code (1 atoms): 30 s on 8 vCPUs (AMD EPYC).", "RPBE points that settle a minimum, and its search for lower states, in the DFT code, 2 runs (65 atoms): 418 to 602 s each on 16 vCPUs (AMD EPYC).", "RPBE points that settle a saddle, and its search for lower states, in the DFT code (65 atoms): 433 s on 16 vCPUs (AMD EPYC)."]}